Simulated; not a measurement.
{"formula": "NiPd6Au5", "space_group": "Immm", "property": "Mössbauer parameters", "of": {"nucleus": "197Au"}, "method": {"name": "r²SCAN", "program": "dft", "known_error": "Those of linear gold(I) were 11 to 38% too small, and those of square-planar gold(III) up to 1.9 mm/s off, most of all where the measured one is near zero. These runs use the DFT code's usual PAW data, as the ground state did."}, "notes": ["The hyperfine field rests on the calculated magnetic order, leaves out its orbital and dipolar parts, which can be as large, and isn't given as a value. It has hardly been tested at this nucleus, and may be several times off.", "Spin–orbit coupling is left out, which can move the gradients at and beside Au. In our tests it moved some heavy elements' by next to nothing, and Bi's in Bi₂Se₃ by over half.", "The gradients are those of the magnetic state, whose order, uneven filling of the orbitals or slight distortion can give a site a gradient or an asymmetry that the structure's symmetry forbids.", "Where the asymmetry is near 1, the signs and Vzz's axis say little.", "The remaining notes are on the crystal's structure and ground state.", "r²SCAN can give a metal moments that are too large, or that the real one lacks, and can choose the wrong order."], "caution": "Some of these results are doubtful; see the notes after them.", "values": {"sites": {"Au1": {"isomer_shift_mm_per_s": null, "quadrupole_splitting_mm_per_s": 0.17, "Vzz_1e21_V_per_m2": 1.45, "asymmetry": 0.85, "Vzz_axis": "along a", "contact_hyperfine_field_T": null}, "Au2": {"isomer_shift_mm_per_s": null, "quadrupole_splitting_mm_per_s": -0.04, "Vzz_1e21_V_per_m2": -0.36, "asymmetry": 0.31, "Vzz_axis": "at 20° to its shortest bond (to Pd)", "contact_hyperfine_field_T": null}, "Au3": {"isomer_shift_mm_per_s": null, "quadrupole_splitting_mm_per_s": -0.4, "Vzz_1e21_V_per_m2": -3.56, "asymmetry": 0.65, "Vzz_axis": "along b", "contact_hyperfine_field_T": null}}}, "structure": {"cell": {"a": 4.012, "b": 7.839, "c": 12.004}, "sites": [["Ni", "2a", 0, 0, 0], ["Pd", "4h", 0, 0.2607, 0.5], ["Pd", "8l", 0, 0.244, 0.1636], ["Au", "2d", 0.5, 0, 0.5], ["Au", "4i", 0, 0, 0.3348], ["Au", "4j", 0.5, 0, 0.1656]], "relaxed_in": "r²SCAN", "starting_structure": "a calculated one from the Alexandria database"}, "ground_state": {"method": "r²SCAN", "program": "dft", "energy_above_hull_meV_per_atom": 34, "magnetic_order": "ferromagnetic", "kind_of_order_is_decided_in_this_method": false}, "notes_on_the_results": {"notes": ["The parameters are for atoms at rest. Velocities are for the γ ray of 77.3 keV. The splitting has the sign of eQVzz, for the ground level's tabulated quadrupole moment Q of +547 mb (Stone, IAEA, INDC(NDS)-0833, 2021). A site's number counts its element's sites in the structure's order.", "At Au1 the isomer shift comes out as +0.43 mm/s.", "At Au1, a coarser mesh of k-points changes the quadrupole splitting by 0.01 mm/s.", "At Au1 the calculation gives a contact hyperfine field of −16.9 T, counted as positive along the crystal's net spin moment.", "At Au2 the isomer shift comes out as +0.42 mm/s.", "At Au2, a coarser mesh of k-points changes the quadrupole splitting by 0.01 mm/s.", "At Au2 the calculation gives a contact hyperfine field of −3.6 T, counted as positive along the crystal's net spin moment.", "At Au3 the isomer shift comes out as +1.02 mm/s.", "At Au3 the calculation gives a contact hyperfine field of −14.2 T, counted as positive along the crystal's net spin moment.", "The isomer shift is against a source in Pt, from the density at the nucleus by a straight line that is fitted to the measured shifts of 12 sites. It misses those by nearly a fifth of their range, so the shift isn't given as a value.", "The remaining notes are on the crystal's structure and ground state.", "The magnetic order is undecided, since an order that lay near or below parallel spins in rougher runs has no final run on this structure.", "A distortion to a lower symmetry shifts atoms by up to 0.02 Å, which is averaged out in the structure that is given."]}, "run_times": {"this_property": ["r²SCAN single point with electric field gradients (24 atoms, 540 k-points, spin-polarised): 4.5 min on 16 vCPUs (Intel Xeon).", "r²SCAN single point with electric field gradients on a coarser k-mesh as a check (24 atoms, 240 k-points, spin-polarised): 6.8 min on 16 vCPUs (Intel Xeon).", "Together these used 3.0 vCPU-hours."]}}